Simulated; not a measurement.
{"formula": "SrHfBr6", "space_group": "C2/m", "property": "Bader charges", "method": {"name": "r²SCAN+rVV10, with Bader's analysis of the density", "program": "our DFT code", "known_error": "In our tests on over 100 crystals, our DFT code's and VASP's mean charges of an element differed by 0.01 e in the median, and by about 0.3 e at most, in perchlorates, where our DFT code's match a calculation with all the electrons."}, "notes": ["A Bader charge is not an oxidation state: in a salt it's usually smaller, and in an alloy it also counts how the atoms share the space.", "Our own script averages the atoms' charges, and gives any maximum of the density on a bond between two like atoms of a non-metal or metalloid to those atoms.", "The values leave out spin–orbit coupling.", "The remaining notes are on the crystal's structure and ground state.", "The gap of a halide in r²SCAN+rVV10 is typically 25 to 35% too narrow, by our tests.", "With spin–orbit coupling a gap in r²SCAN+rVV10 is usually too narrow, so it needn't be nearer the real one than the gap without."], "values": {"mean_charges_e": {"Sr": 1.61, "Hf": 2.33, "Br": -0.66}, "mean_basin_volumes_Å3": {"Sr": 19.8, "Hf": 12.5, "Br": 39.0}}, "structure": {"cell": {"a": 7.134, "b": 11.394, "c": 6.875, "beta": 106.19}, "sites": [["Sr", "2a", 0, 0, 0], ["Hf", "2d", 0, 0.5, 0.5], ["Br", "4i", 0.2482, 0, 0.7086], ["Br", "8j", 0.1999, 0.3357, 0.7345]], "relaxed_in": "r²SCAN+rVV10", "starting_structure": "a calculated one from the Alexandria database"}, "ground_state": {"method": "r²SCAN+rVV10", "program": "our DFT code", "energy_above_hull_meV_per_atom": 37, "magnetic_order": "none"}, "run_times": {"this_property": ["Our DFT code, r²SCAN+rVV10 single point with Bader charges (8 atoms, 160 k-points): 38 s on 4 vCPUs (Intel Xeon)."]}}